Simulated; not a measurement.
{"formula": "Ag3Sn2Ge3P6", "space_group": "I-43m", "property": "point defect", "of": {"defect": "Si on P's site"}, "method": {"name": "r²SCAN supercell at one k-point, searched from several starting structures in PBEsol, corrected for its size, and set against HSE06's band edges", "program": "VASP 6.6.1, with our DFT code for the band edges and the permittivity, and pydefect 0.10.1 for the correction", "known_error": "Twenty-four acceptors' levels were 0.26 eV from measured ones on average, and mostly too deep; formation energies were 0.5 eV off for Schottky and Frenkel pairs, nearly all in halides, and a like calculation of neutral oxygen vacancies was 0.8 eV off."}, "notes": ["Charges from +1 to −1 were calculated, in a supercell of 56 atoms whose images lie 10.5 Å apart. There, at one mean-value k-point, away from Γ, VASP relaxed eight defect structures with PBEsol, and then, with r²SCAN, the best at each charge that the defect held. A relaxation stops, often at its first step in the second functional, once it is predicted to gain under 4 meV more in the first or 8 meV in the second, and that gain is counted. One that runs out of steps may have up to 50 meV left. The size correction (after Kumagai and Oba) uses a static permittivity of 19.5, from our DFT code's perturbation theory with r²SCAN. That functional gives this crystal a direct gap of only 0.35 eV, so the permittivity is a rough one, from a coarse k-mesh that avoids the points of high symmetry.", "Only the nearest neighbours are listed, so longer bonds may be left out."], "caution": "The crystal's structure or ground state is in some doubt; see the notes after the results.", "structure": {"cell": {"a": 10.541}, "sites": [["Ag", "12e", 0.1941, 0, 0], ["Sn", "8c", 0.2064, 0.2064, 0.2064], ["Ge", "12d", 0.25, 0.5, 0], ["P", "24g", 0.1253, 0.1253, 0.6341]], "relaxed_in": "r²SCAN", "starting_structure": "a measured one from the Crystallography Open Database"}, "values": {"host_band_gap_eV": 0.5, "stable_charges": [0, -1], "transition_levels": [{"charges": "0/-1", "above_valence_band_eV": 0.02, "below_conduction_band_eV": 0.48, "kind": "shallow acceptor"}], "formation_energy_with_fermi_level_at_valence_band_top_eV": {"0": 0.79, "-1": 0.82}, "formation_energy_with_fermi_level_in_mid_gap_eV": 0.57, "growth_for_these_energies": {"favours_the_defect": "most", "chemical_potentials_from_elements_at_0_K_eV": {"Si": -0.45, "P": -0.17}, "in_equilibrium_with": ["elemental Ag", "elemental Ge", "elemental Sn", "solid Ag₃Sn₂Si₃P₆ from the Materials Project"]}}, "ground_state": {"method": "r²SCAN", "program": "our DFT code", "energy_above_hull_meV_per_atom": 0, "magnetic_order": "none"}, "notes_on_the_results": {"notes": ["Aligned by the mean electrostatic potential, HSE06's valence-band top lies 0.08 eV below r²SCAN's, and its conduction-band bottom 0.09 eV above r²SCAN's, whose gap is 0.33 eV with the supercell's settings. These values leave out spin–orbit coupling, which hardly changes the ground state's gap. Unless it is said below, a deep level stays put while those edges move, so its depth changes by that edge's shift.", "The level (0/−1) is shallow: no deeper state of its hole was found by a search that began in PBEsol, and a hydrogen-like model with a calculated band mass of 0.64 free-electron masses binds it by roughly 0.023 eV.", "At a charge of −1, it has 2 Ge at 2.38 Å, 1 Ag at 2.53 Å and 1 Sn at 2.62 Å, where P had 2 Ge at 2.34 Å, 1 Ag at 2.60 Å and 1 Sn at 2.62 Å.", "The remaining notes are on the crystal's structure and ground state.", "The ground state's band edges weren't searched for again with spin–orbit coupling, so its gap with that may be too wide.", "In r²SCAN, a gap as narrow as this crystal's is often half the real one, or less."]}, "run_times": {"this_property": ["Our DFT code, r²SCAN single point (28 atoms, 3×3×3 k-mesh): 25 s on 4 vCPUs (AMD EPYC).", "Our DFT code, HSE06 single point with band energies (28 atoms, 3×3×3 k-mesh, bands at 4 k-points): 2.5 min on 32 vCPUs (AMD EPYC).", "Our DFT code, r²SCAN single point with band energies (28 atoms, 32 k-points, bands at 4 k-points): 43 s on 4 vCPUs (AMD EPYC).", "Our DFT code, r²SCAN DFPT permittivity and Born charges with their ground state (28 atoms, 3×3×3 k-mesh): 13 min on 16 vCPUs (AMD EPYC).", "Our DFT code, r²SCAN DFPT Γ-point phonons with their ground state (28 atoms, 3×3×3 k-mesh): 43 min on 16 vCPUs (AMD EPYC).", "pydefect, finite-size charge corrections, 7 runs: 2 s each on 4 vCPUs (Intel Xeon), summing to 14 s.", "Its runs, timed or not, include those on the perfect crystal, and any on an element, but not those behind its hull of competing phases."]}}